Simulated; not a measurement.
{"formula": "NiTi2O5", "space_group": "Cmcm", "property": "electronic permittivity and Born charges", "method": {"name": "HSE06 perturbation theory, with the ions held, on the structure from r²SCAN+U (U = 2.4 eV on Ni and 1.4 eV on Ti), in its magnetic order", "program": "dft", "known_error": "In our tests of HSE06 on 15 magnetic insulators, beside four in which it gave no value or didn't finish, the electronic permittivity was typically 6% from the measured one, and no crystal's mean error was much over 10%, except in two compounds of Eu, whose values were 20 and 51% too high."}, "notes": ["The indices and the reflectance, at normal incidence, hold well below the gap and above the vibrations, and the polarisability is by Clausius and Mossotti's relation. A single permittivity is a mean over directions, and the single index and the reflectance follow from the mean electronic permittivity. The principal indices are listed lowest first, and the birefringence is their spread.", "Tensors have x along a and y in the plane of a and b, and a Born tensor is that of the atom at its site's listed position, with a row for each direction of the field. An element's sites are numbered in the structure's order.", "The structure's stability wasn't tested in HSE06.", "The remaining notes are on the crystal's structure and ground state.", "In our tests on oxides of divalent Mn or Ni, the gap in r²SCAN with a U was mostly too narrow, by up to 1.8 eV.", "r²SCAN+U can choose the wrong magnetic order, or give one to a crystal that really has none."], "structure": {"cell": {"a": 3.788, "b": 9.613, "c": 9.963}, "sites": [["Ni", "4c", 0, 0.1941, 0.25], ["Ti", "8f", 0, 0.1354, 0.5678], ["O", "4c", 0, 0.7758, 0.25], ["O", "8f", 0, 0.0467, 0.1128], ["O", "8f", 0, 0.3153, 0.0624]], "relaxed_in": "r²SCAN+U (U = 2.4 eV on Ni and 1.4 eV on Ti)", "starting_structure": "a calculated one from the Open Quantum Materials Database"}, "values": {"electronic_permittivity": 4.81, "refractive_index": 2.19, "principal_refractive_indices": [2.142, 2.19, 2.247], "birefringence": 0.105, "reflectance_below_the_gap": 0.14, "electronic_polarisability_Å3_per_formula_unit": 12.1, "electronic_permittivity_tensor": [[4.8, 0, 0], [0, 5.05, 0], [0, 0, 4.59]], "born_charges_e": [{"site": "Ni", "mean": 2.3, "tensor": [[2.02, 0, 0], [0, 2.3, 0], [0, 0, 2.59]]}, {"site": "Ti", "mean": 5.3, "tensor": [[5.68, 0, 0], [0, 5.61, 0.53], [0, 0.87, 4.63]]}, {"site": "O1", "mean": -2.66, "tensor": [[-2.32, 0, 0], [0, -1.79, 0], [0, 0, -3.88]]}, {"site": "O2", "mean": -2.28, "tensor": [[-0.9, 0, 0], [0, -3.71, 0.18], [0, 0.19, -2.22]]}, {"site": "O3", "mean": -2.85, "tensor": [[-4.63, 0, 0], [0, -2.16, -0.27], [0, -0.14, -1.76]]}]}, "ground_state": {"method": "r²SCAN+U", "program": "dft", "energy_above_hull_meV_per_atom": 34, "magnetic_order": "antiferromagnetic"}, "run_times": {"this_property": ["HSE06 single point (16 atoms, 24 k-points, spin-polarised): 35 s on 16 vCPUs (AMD EPYC).", "HSE06 DFPT permittivity and Born charges with their ground state (16 atoms, 24 k-points, spin-polarised): 16 min on 16 vCPUs (AMD EPYC).", "Together these used 4.3 vCPU-hours."]}}